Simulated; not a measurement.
{"material": "amorphous In₂O₃", "defect": "Sb in place of In", "method": "These results are calculated by density functional theory, in the hybrid HSE06 unless a key names another functional. The film is modelled by 6 periodic cells, with no surface, which were chosen from 8 for a low energy and a wide gap. First the learned potential PET-MAD-S 1.6 quenched them from the melt at about 60 K/ps, with springs to keep hot anions from pairing. r²SCAN then aged each by keeping whichever of over 100 local disturbances lowered it, and r²SCAN+rVV10 relaxed it to zero stress. Plain r²SCAN then relaxed its atoms once more. Each site is a random In atom of a cell. The film only relaxes about the defect, and isn't melted or annealed with it, so an impurity that was there during growth may be bonded otherwise. Our plane-wave PAW DFT code relaxed each charge at fixed volume and spin, first in r²SCAN (500 eV) from distorted starts and from the neighbouring charges' structures, and then in HSE06 (450 eV) from the best of those, at the k-point (¼, ¼, ¼), with Γ too for the band edges. Spin–orbit coupling and zero-point motion are left out. Charged cells have Kumagai and Oba's correction, and vertical levels that of Gake et al., both in our own code, with the film's dielectric constants from perturbation theory in r²SCAN, at Γ in one to three of its cells.", "known_error": "In our tests, mostly on vacancies, H and main-group guests in oxides and nitrides, a site's thermodynamic level in HSE06 moved by 0.05 eV in VASP at the same structures (root mean square), by 0.2 in a cell four times as large, and by 0.2 with 60% more starts, which moved a mean of six sites by 0.1. Most hardly moved, and a few by 1 eV or more. Those starts moved HSE06's vertical levels by 0.4 eV, and formation energies in both HSE06 and r²SCAN by 0.2, apart from two sites in Si₃N₄. Where we compared them, HSE06's gaps of such cells lay from about 1.5 eV under measured ones (SiO₂ and AlN) to about 1 over (Nb₂O₅), so whether a level near an edge is in a real film's gap isn't settled.", "check_against_measurements": "In HSE06, eleven vertical levels in amorphous oxides were 0.9 eV from measured absorption, photoemission and detrapping energies (root mean square), which misses our bar of 0.6, though an absorption also has the attraction that these leave out. The error in a change was 1.2 eV, against 2.1 for predicting none. HSE06's thermodynamic levels in two silicate glasses failed against redox potentials in melts: under 80% of pairs were in order, and changes were worse than predicting none. A melt compensates each charge and these cells don't, and the errors follow the defect's charge, by about 1 eV for each unit.", "definitions": "A level is the Fermi level at which two relaxed charges are equal in energy, whatever barrier lies between them. A vertical level keeps the atoms of its first charge, and has no attraction between electron and hole. Each method's edges are its own highest filled and lowest empty levels of the same cell with nothing added. They can be tail states, and they and the film's own traps can lie on the miscoordinated atoms that a fast quench leaves. U is the level at which a charge gains an electron less that at which it loses one. It is given only at sites where every carrier is on or beside the defect, and the spin on the Sb changes in both steps with no bond between anions made or broken, so its mean needn't be the difference of the mean levels. A carrier counts as spread if under about half of it lies in a sphere of 15 atoms' volume. So small a cell can't hold a shallow, hydrogen-like state. A state with no unpaired electron is spin-restricted. Each method has its own state of each charge, which is the lowest that it found, except that one with a spread carrier has to be 0.7 eV lower to count, and one with a carrier trapped elsewhere 0.5 eV. Charges that weren't tried can be lower, as the film itself can trap further carriers. A bond is any contact within 0.45 Å of the covalent radii's sum that no third atom bridges at over 80°. Formation energies have the Fermi level at the method's own valence edge, and exchange atoms with rhombohedral Sb and tetragonal In. They leave out what the glass itself gained, where undoing the defect shows a gain. If the Sb held all the change, its formal valence would be the charge plus 3. An atom's spin or share is that in its Voronoi cell.", "charges_tried": ["+2", "+1", "0", "−1"], "site": "2 of 6", "place_angstrom": [4.33, 9.76, 0.11], "bonds_of_the_In_that_was_there_in_r2scan": "O at 2.06, O at 2.12, O at 2.13, O at 2.18, O at 2.24, O at 2.41 Å", "the_host_cells_atoms_by_number_of_bonds_in_r2scan": {"In": {"5": 19, "6": 22, "7": 1}, "O": {"3": 18, "4": 45}}, "structure_before_relaxing_made_from_the_r2scan_host": {"lattice_angstrom": [[11.011, 0.068, -0.165], [0.068, 11.144, -0.133], [-0.165, -0.133, 11.095]], "positions_angstrom": {"In1": [7.03, -0.02, 6.07], "In2": [4.35, 1.04, 2.38], "In3": [1.5, 3.74, 6.11], "In4": [4.07, 0.59, 5.66], "In5": [9.76, 1.9, 5.85], "In6": [2.06, 3.99, 1.46], "In7": [8.96, 6.76, 9.19], "In8": [4.43, 3.68, 4.16], "In9": [1.28, 1.37, 3.25], "In10": [10.32, 9.56, 10.02], "In11": [4.22, 0.92, 9.65], "In12": [7.34, 2.62, 3.41], "In13": [8.69, 1.76, 9.04], "In14": [-0.02, 4.13, 9.11], "In15": [7.25, 8.34, 1.1], "In16": [4.7, 8.83, 3.57], "In17": [3.18, 4.11, 9.5], "In18": [10.09, 4.4, 3.82], "In19": [7.63, 0.73, 0.72], "In20": [4.25, 5.98, 6.35], "In21": [1.49, 9.85, 4.96], "In22": [9.9, 9.94, 6.85], "In23": [6.92, 6.03, 3.45], "In24": [5.56, 6.45, 9.33], "In25": [1.92, 6.56, 4.07], "In26": [0.68, 6.75, 7.15], "In27": [6.13, 3.58, 0.26], "In28": [6.62, 7.95, 6.31], "In29": [1.81, 6.92, 10.54], "In30": [9.26, 10.92, 3.19], "In31": [5.74, 3.12, 7.5], "In32": [9.79, 3.22, 0.81], "In33": [9.64, 7.81, 4.27], "In34": [10.13, 6.5, 1.19], "In35": [7.06, 9.64, 9.37], "In36": [8.12, 4.97, 6.66], "In37": [1.24, 9.05, 1.87], "In38": [1.43, 0.95, 7.62], "In39": [1.14, 0.89, 10.77], "In40": [4.53, 5.98, 1.22], "In41": [3.15, 8.77, 7.74], "O42": [5.11, 10.19, 2.05], "O43": [9.52, 5.24, 10.54], "O44": [8.65, 11.01, 9.92], "O45": [2.85, 0.16, 3.95], "O46": [2.54, 7.28, 6.13], "O47": [4.61, 4.86, 8.09], "O48": [2.59, 8.57, 3.64], "O49": [8.52, 7.2, 2.42], "O50": [8.08, 10.14, 1.71], "O51": [0.18, 7.49, 3.02], "O52": [2.35, 1.99, 9.32], "O53": [7.79, 3.33, 7.94], "O54": [5.53, 1.05, 7.16], "O55": [5.88, -0.08, 10.57], "O56": [8.72, 9.61, 4.87], "O57": [3.71, 6.19, 10.29], "O58": [3.35, 0.65, 0.51], "O59": [6.16, 1.99, 1.69], "O60": [5.39, 7.1, 4.83], "O61": [9.91, 8.45, 8.28], "O62": [7.83, 2.53, 10.87], "O63": [9.98, 5.62, 7.68], "O64": [8.27, 4.38, 2.69], "O65": [6.4, 5.63, 0.02], "O66": [8.12, 6.62, 5.2], "O67": [0.27, 2.66, 4.56], "O68": [1.69, 4.87, 7.91], "O69": [3.0, 2.7, 2.93], "O70": [0.55, 10.55, 0.57], "O71": [0.06, 2.7, 7.42], "O72": [5.48, 9.96, 5.2], "O73": [7.41, 9.51, 7.35], "O74": [1.59, 7.82, 8.71], "O75": [5.72, 7.46, 2.23], "O76": [2.99, 4.85, 5.04], "O77": [5.36, 1.8, 4.26], "O78": [8.74, 3.63, 5.21], "O79": [0.32, 10.54, 3.27], "O80": [2.81, 2.13, 6.41], "O81": [2.68, 5.85, 2.25], "O82": [4.92, 7.66, 7.63], "O83": [0.08, 0.13, 6.09], "O84": [0.31, 5.56, 5.18], "O85": [8.73, 0.65, 7.25], "O86": [5.87, 4.4, 5.75], "O87": [5.76, 8.32, 10.48], "O88": [10.94, 4.69, 1.92], "O89": [8.12, 1.07, 4.62], "O90": [10.43, 2.46, 10.0], "O91": [9.04, 1.66, 2.17], "O92": [0.21, 7.83, 0.25], "O93": [3.97, 3.93, 0.47], "O94": [3.68, 10.12, 9.2], "O95": [0.08, 8.41, 5.86], "O96": [0.82, 2.22, 1.38], "O97": [8.41, 8.28, 10.51], "O98": [1.36, 4.76, 10.62], "O99": [7.26, 6.47, 7.96], "O100": [0.39, 10.95, 8.88], "O101": [2.91, 8.42, 0.78], "O102": [5.14, 2.74, 9.5], "O103": [5.55, 4.65, 2.72], "O104": [2.72, 10.44, 6.56], "Sb105": [4.33, 9.76, 0.11]}}, "gap_in_hse06_ev": 2.09, "gap_in_r2scan_ev": 1.08, "levels": [{"charges": "+2/+1", "above_valence_edge_in_hse06_ev": null, "below_conduction_edge_in_hse06_ev": null, "notes_on_hse06": ["Here there is no value, as a carrier is spread over the cell at charge +1."]}, {"charges": "+1/0", "above_valence_edge_in_hse06_ev": null, "below_conduction_edge_in_hse06_ev": null, "notes_on_hse06": ["Here there is no value, as a carrier is spread over the cell at charge +1 and 0."]}, {"charges": "0/−1", "above_valence_edge_in_hse06_ev": null, "below_conduction_edge_in_hse06_ev": null, "notes_on_hse06": ["Here there is no value, as a carrier is spread over the cell at charge 0 and −1."]}], "states_in_hse06": [{"charge": "+2", "unpaired_electrons": 0, "lowest_of_the_charges_tried_at_fermi_levels": "throughout the gap", "formation_energy_in_r2scan_ev": -2.85, "correction_included_in_hse06_ev": 0.53, "bonds_of_the_added_Sb": "O at 1.94, O at 1.97, O at 1.99, O at 1.99, O at 2.01, O at 2.14 Å", "unpaired_electrons_tried_in_either_method": [0], "starts": {"HSE06": 1, "r²SCAN": 6}, "largest_force_ev_per_angstrom": 0.017, "relaxed_positions_of_atoms_that_moved_over_0.15_angstrom": {"In11": [4.37, 0.89, 9.21], "In28": [6.66, 7.84, 6.4], "O42": [5.06, 10.16, 1.89], "O52": [2.46, 1.89, 9.28], "O58": [3.39, 0.5, 0.52], "O61": [9.72, 8.6, 8.35], "O72": [5.43, 10.12, 5.04], "O73": [7.18, 9.53, 7.37], "O87": [5.62, 8.43, 10.61], "O101": [2.97, 8.71, 0.57], "Sb105": [4.39, 9.92, 0.05]}}, {"charge": "+1", "unpaired_electrons": 1, "carriers": "some spread over the cell", "bonds_of_the_added_Sb": "O at 1.94, O at 1.98, O at 1.99, O at 1.99, O at 2.01, O at 2.14 Å", "atoms_with_most_spin": [{"atom": "In33", "spin": 0.02, "from_the_added_atom_angstrom": 7.1, "bonds": "O at 2.12, O at 2.12, O at 2.15, O at 2.15, O at 2.23 Å"}], "unpaired_electrons_tried_in_either_method": [1], "starts": {"HSE06": 2, "r²SCAN": 7}, "largest_force_ev_per_angstrom": 0.023, "relaxed_positions_of_atoms_that_moved_over_0.15_angstrom": {"In11": [4.37, 0.89, 9.21], "In28": [6.67, 7.84, 6.4], "O42": [5.06, 10.16, 1.9], "O61": [9.73, 8.59, 8.35], "O72": [5.43, 10.12, 5.05], "O73": [7.19, 9.54, 7.37], "O87": [5.61, 8.43, 10.61], "O101": [2.97, 8.71, 0.57], "Sb105": [4.39, 9.92, 0.06]}}, {"charge": "0", "unpaired_electrons": 0, "carriers": "some spread over the cell", "bonds_of_the_added_Sb": "O at 1.94, O at 1.98, O at 1.99, O at 1.99, O at 2.02, O at 2.14 Å", "unpaired_electrons_tried_in_either_method": [0, 2], "starts": {"HSE06": 1, "r²SCAN": 16}, "largest_force_ev_per_angstrom": 0.022, "relaxed_positions_of_atoms_that_moved_over_0.15_angstrom": {"In11": [4.37, 0.89, 9.2], "In28": [6.68, 7.84, 6.41], "O42": [5.05, 10.16, 1.91], "O58": [3.36, 0.49, 0.54], "O61": [9.74, 8.56, 8.35], "O72": [5.43, 10.12, 5.05], "O73": [7.19, 9.54, 7.38], "O87": [5.61, 8.43, 10.61], "O101": [2.96, 8.7, 0.58], "Sb105": [4.38, 9.92, 0.07]}}, {"charge": "−1", "unpaired_electrons": 1, "carriers": "some spread over the cell", "bonds_of_the_added_Sb": "O at 1.94, O at 1.98, O at 1.98, O at 1.99, O at 2.03, O at 2.15 Å", "atoms_with_most_spin": [{"atom": "In18", "spin": 0.07, "from_the_added_atom_angstrom": 8.5, "bonds": "O at 2.11, O at 2.12, O at 2.13, O at 2.15, O at 2.16 Å"}], "unpaired_electrons_tried_in_either_method": [1], "starts": {"HSE06": 3, "r²SCAN": 15}, "largest_force_ev_per_angstrom": 0.032, "relaxed_positions_of_atoms_that_moved_over_0.15_angstrom": {"In11": [4.35, 0.89, 9.2], "O55": [5.72, -0.13, 10.58], "O58": [3.34, 0.48, 0.58], "O72": [5.43, 10.1, 5.07], "O87": [5.59, 8.43, 10.6], "O101": [2.95, 8.69, 0.6], "Sb105": [4.36, 9.92, 0.09]}}]}